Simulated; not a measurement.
{"series": "MoI4* + Si* → MoI3* + SiI*, on the clean faces of conductors", "what_changes": "the face", "about": "These values are gathered from the members' own records, and the series may have further members that aren't given here. A pair of members is compared in the methods that have both. The methods disagree on it if two put it in opposite orders, each by more than any stated margin, and it's otherwise too close to tell if one is within that margin. Signs are counted likewise. A percentage is null where the mean size is within the margin. Agreement between methods doesn't show that they're right.", "quantities": [{"quantity": "the reaction's energy, in eV", "methods_and_checks": ["Plane-wave PAW DFT. rev-vdW-DF2 made the structures and vibrations, from starts that learned potentials proposed, and r²SCAN+rVV10, optB88-vdW and RPBE are single points on those structures. optB88-vdW is close kin to rev-vdW-DF2, so their agreement shows little, and RPBE has no dispersion, so it binds large fragments too weakly. A star marks what is adsorbed. Each fragment is alone in its cell on a clean face, where a film that grows is crowded and rough. Energies are electronic, with no zero-point energy unless they say so. Against 9 binding energies of H, O and small molecules on Ru, Rh and Ir, derived from measurements, the mean absolute error was 0.33 eV (29% of the mean size) in rev-vdW-DF2, 0.49 (43%) in r²SCAN+rVV10, 0.33 (29%) in optB88-vdW and 0.29 (25%) in RPBE. In rev-vdW-DF2, all of them were too strong. RPBE's error is mostly that of NH₃ and two alkanes, which it binds too weakly or not at all. In rev-vdW-DF2, 7 differences between them of over 0.2 eV (0.61 on average) were 25% off, and 100% had the right sign. So rev-vdW-DF2 missed our pass mark (0.2 eV and 25%, with differences under 50% off and 85% right in sign). Trends between faces are barely tested. No measured case had a halogen, a precursor or a large ligand, or was on Mo or a compound. In all 26 whole reactions that were checked against tabulated enthalpies (of metal halides, carbonyls and RuO₄), all four methods put the way from the gaseous precursor to the film too far uphill, by a mean 1.6 to 1.9 eV a molecule (47% to 57% of the mean size). Their spread doesn't show this error, and how it's shared among the steps is unknown."], "members": [{"member": "Mo₃Si(110)", "rev-vdW-DF2": -0.47, "r²SCAN+rVV10": -0.52, "optB88-vdW": -0.47, "RPBE": -0.67}, {"member": "Mo₅Si₃(110)", "rev-vdW-DF2": -1.96, "r²SCAN+rVV10": -2.11, "optB88-vdW": -1.9, "RPBE": -1.92}, {"member": "hexagonal MoSi₂(10-11)", "note": "MoI4* moves an atom of the slab by 1.04 Å, so it doesn't simply lie on the face as that was cut. MoI3* moves an atom of the slab by 1.04 Å, so it doesn't simply lie on the face as that was cut.", "rev-vdW-DF2": -0.2, "r²SCAN+rVV10": -0.21, "optB88-vdW": -0.32, "RPBE": -0.46}, {"member": "tetragonal MoSi₂(110)", "rev-vdW-DF2": 0.68, "r²SCAN+rVV10": 0.93, "optB88-vdW": 0.66}, {"member": "tetragonal MoSi₂(112)", "note": "SiI* moves distant atoms of the slab by up to 0.43 Å, so its energy may include a change of the face itself.", "rev-vdW-DF2": -1.37, "r²SCAN+rVV10": -1.42, "optB88-vdW": -1.22, "RPBE": -1.55}]}, {"quantity": "the barrier, as the rise from the reactants to the highest of them, the top and the products, in eV", "methods_and_checks": ["Plane-wave PAW DFT. rev-vdW-DF2 made the structures and vibrations, from starts that learned potentials proposed, and r²SCAN+rVV10, optB88-vdW and RPBE are single points on those structures. optB88-vdW is close kin to rev-vdW-DF2, so their agreement shows little, and RPBE has no dispersion, so it binds large fragments too weakly. A star marks what is adsorbed. Each fragment is alone in its cell on a clean face, where a film that grows is crowded and rough. Energies are electronic, with no zero-point energy unless they say so. Against 15 barriers of small molecules on Ru, Rh, Ir and NiAl, derived from measurements (three are those of functionals that match molecular beams, one of them RPBE), the mean absolute error was 0.41 eV (46% of the mean size) in rev-vdW-DF2, 0.50 (55%) in r²SCAN+rVV10, 0.35 (39%) in optB88-vdW and 0.16 (18%) in RPBE. On average rev-vdW-DF2 put the 7 from the gas 0.56 eV (77%) too low, the 5 splittings on the surface 0.29 eV (31%) too low and the 3 recombinations 0.28 eV (22%) too high. In rev-vdW-DF2, 29 differences between them of over 0.2 eV (0.87 on average) were 58% off, and 86% had the right sign. So rev-vdW-DF2 missed our pass mark (0.2 eV and 25%, with differences under 50% off and 85% right in sign). RPBE met it. Trends between faces are barely tested. No measured case had a halogen, a precursor or a large ligand, or was on Mo or a silicide. In all 26 whole reactions that were checked against tabulated enthalpies (of metal halides, carbonyls and RuO₄), all four methods put the way from the gaseous precursor to the film too far uphill, by a mean 1.6 to 1.9 eV a molecule (47% to 57% of the mean size). Their spread doesn't show this error, and how it's shared among the steps is unknown."], "members": [{"member": "Mo₃Si(110)", "note": "On the lowest proposed path DFT couldn't converge this step's saddle, so the barrier is only an estimate, which may be too high or too low.", "rev-vdW-DF2": 0.46, "r²SCAN+rVV10": 0.5, "optB88-vdW": 0.44, "RPBE": 0.46}, {"member": "Mo₅Si₃(110)", "r²SCAN+rVV10": 0.64, "optB88-vdW": 0.44, "RPBE": 0.52}, {"member": "hexagonal MoSi₂(10-11)", "note": "MoI4* moves an atom of the slab by 1.04 Å, so it doesn't simply lie on the face as that was cut. MoI3* moves an atom of the slab by 1.04 Å, so it doesn't simply lie on the face as that was cut. The top moves an atom of the slab by 1.07 Å, so it doesn't simply lie on the face as that was cut. ", "rev-vdW-DF2": 0.73, "r²SCAN+rVV10": 0.95, "optB88-vdW": 0.7, "RPBE": 0.85}, {"member": "tetragonal MoSi₂(110)", "r²SCAN+rVV10": 1.2, "optB88-vdW": 1.17, "RPBE": 1.0}, {"member": "tetragonal MoSi₂(112)", "note": "SiI* moves distant atoms of the slab by up to 0.43 Å, so its energy may include a change of the face itself. ", "r²SCAN+rVV10": 1.22, "RPBE": 0.94}]}]}